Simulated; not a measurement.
{"formula": "BaLa3Mg4", "space_group": "Pmmm", "property": "orbital make-up of the electronic states", "method": {"name": "r²SCAN, with Löwdin's projections of the states", "program": "our DFT code", "known_error": "In our tests on 61 crystals, our DFT code and VASP agreed within 0.05 eV on a centre and 1 point on a share nine times in ten, but another choice of orbitals often changes a share by 10 to 60% of itself, and typically moves a centre by 0.1 eV, or by 0.3 for an early metal's d and 0.7 for a metal's p."}, "notes": ["Our DFT code projects the states on free atoms' orbitals, made orthogonal by Löwdin's method, and our own script averages over energy, so counts and shares are approximate.", "A shell's centre is the mean energy of the middle 80% of its filled states, over all its element's atoms, and its marks are the means around their 10% and 90% points. Its count includes its share of the bonds, so a formally empty shell has one too.", "Energies are from the Fermi level, and states are counted down to −12 eV, or −17 for Ba 5p and La 5d. A shell may have gaps between its marks, so its centre is a mean and needn't be a level. Weight in a distant band can pull a mark far out, and the centre too.", "Densities of states are of both spins, and are converged to about 5%, except beside narrow peaks and in dips. Those at the Fermi level are averaged over about 0.1 eV, so beside a steep edge they take in its tail.", "The rest of the states lies in shells that aren't named, such as most elements' outer s, or in no orbital, as between the atoms. Most metals' empty p shells aren't projected on, so their neighbours' counts and shares take in part of that weight.", "The empty d shell of Ba is projected on for the shares, and not for the counts.", "The d shells of Ba and La are wide enough to take in part of the neighbours' states, so their weight in the filled states and at the Fermi level can be too high.", "The f shell of La is empty in the free atom, so its count is mixed in from other states, and its weight in the filled states and at the Fermi level depends much on the projection.", "These states are calculated without spin–orbit coupling, which would split Ba 5p."], "structure": {"cell": {"a": 4.049, "b": 5.759, "c": 11.547}, "sites": [["Ba", "1a", 0, 0, 0], ["La", "1c", 0, 0, 0.5], ["La", "2r", 0, 0.5, 0.2557], ["Mg", "1f", 0.5, 0.5, 0], ["Mg", "1h", 0.5, 0.5, 0.5], ["Mg", "2s", 0.5, 0, 0.2641]], "relaxed_in": "r²SCAN", "starting_structure": "a calculated one from the Alexandria database"}, "values": {"filled_shells": {"Ba 5p": {"electrons_per_atom": 6.0, "centre_eV": -13.97, "lower_mark_eV": -14.2, "upper_mark_eV": -13.8}, "La 5d": {"electrons_per_atom": 2.8, "centre_eV": -1.06, "lower_mark_eV": -2.7, "upper_mark_eV": -0.2}, "La 4f": {"electrons_per_atom": 0.1, "centre_eV": -0.57, "lower_mark_eV": -1.7, "upper_mark_eV": -0.1}}, "states_at_the_fermi_level_per_eV_per_atom": 0.96, "mean_states_per_eV_per_atom_in_ranges_from_the_fermi_level": {"−1.5 to 0 eV": 0.87, "−0.3 to 0 eV": 0.94, "0 to 0.3 eV": 1.12, "0 to 1.5 eV": 1.14}, "shares_at_the_fermi_level_percent": {"La 5d": 59, "Ba 5d": 17, "La 4f": 5, "the rest": 19}, "states_at_the_fermi_level_per_eV_per_atom_of_its_element": {"Ba 5d": 1.31, "La 5d": 1.52, "La 4f": 0.12}}, "ground_state": {"method": "r²SCAN", "program": "our DFT code", "energy_above_hull_meV_per_atom": 45, "magnetic_order": "none"}, "notes_on_the_results": {"notes": ["Within 1.5 eV of the Fermi level the density of states, per eV and atom and averaged over about 0.1 eV, is highest (2.45) at the upper end of that range. Within 1.5 eV of the Fermi level it is lowest (0.25) at the lower end of that range."]}, "run_times": {"this_property": ["Our DFT code, r²SCAN single point with density of states, 2 runs (8 atoms, 162 k-points, 1,152-point k-mesh for the density of states): 26 to 27 s each on 16 vCPUs (AMD EPYC).", "Of these, the runs added for the analysis of the shells (methods run: r²SCAN) used 6.9 vCPU-minutes.", "Of these, the runs added for the analysis of the Fermi level (methods run: r²SCAN) used 7.2 vCPU-minutes.", "A calculation may also rest on runs that weren't added for it."]}}